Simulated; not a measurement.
{"title": "Dissociative adsorption, on W(110), with half a layer of O in threefold hollows (2×1): SiH₃(NiPr₂) dissociates at its bond to NiPr₂", "sort": "dissociative adsorption", "process": "Steps of this sort occur in chemical vapour and atomic layer deposition. These molecules and this surface are one of many combinations that were calculated for comparison, and need not be a working process.", "equation": "SiH₃(NiPr₂) → SiH₃* + NiPr₂*", "notation": "A star marks what is bound to the surface. NiPr₂ is diisopropylamido.", "surface": "W(110), with half a layer of O in threefold hollows (2×1)", "molecules": ["SiH₃(NiPr₂), (diisopropylamino)silane (DIPAS)"], "series": [{"series": "on several surfaces: SiH₃(NiPr₂) dissociates at its bond to NiPr₂", "what_changes": "the surface", "here": "W(110), with half a layer of O in threefold hollows (2×1)"}], "method": {"slab": "The slab was cut from the bulk crystal, with 4 atomic layers. The lowest 2 are held at the bulk's places. The cell has r²SCAN+rVV10's own lattice constants. For this record DFT relaxed all but the 32 held atoms of the slab's 72 (W₆₄O₈), in a periodic cell of 10.95 by 10.95 Å at 109° (1.13 nm²) that is 27.5 Å high.", "dft": "Plane-wave PAW DFT in our DFT code, with a cutoff of 540 eV (around which the plane waves fade out), a 3×3 mesh of k-points centred on Γ, Gaussian smearing of 0.2 eV and a dipole correction. Each gas is one molecule in a box, at the same cutoff. Structures were converged on r²SCAN+rVV10's own forces, to 0.03 eV/Å unless a doubt says otherwise, by our optimiser, in which a learned potential only chooses the next point. Each energy is then a single point with a search for lower electronic states, magnetic ones included. The values in rev-vdW-DF2 and RPBE are such single points on r²SCAN+rVV10's structures, and not those methods' own minima or saddles. RPBE has no dispersion term, so can put a state that dispersion binds, as it does a large adsorbed molecule, far too high.", "search": "Paths were searched with the potential PET-MAD (PET-MAD-S 1.6, learned from r²SCAN without spin), with D3(BJ) added. From 9 choices of reacting atoms it relaxed 195 poses with the bonds half made, tried to climb from 33 of them to saddles, and drove the bonds from 20 other starts, and found 10 paths, repeats included. The choices were of these sorts: with the molecule's Si brought to an O atom bonded to three W, and its N to a W atom bonded to one O and ten W; with the molecule's Si brought to an O atom bonded to three W, and its N to a W atom bonded to two O and ten W; over one W atom; with the molecule's Si brought to a W atom bonded to one O and ten W, and its N to a W atom bonded to one O and ten W; with the molecule's Si brought to a W atom bonded to two O and ten W, and its N to a W atom bonded to one O and ten W; with the molecule's Si brought to a W atom bonded to one O and ten W, and its N to a W atom bonded to two O and ten W; with only the ligand brought to a W atom bonded to one O and ten W. A second learned potential made 151 further searches for saddles and relaxed 200 poses of the adsorbed gas. The path that is given began as the second potential's proposal. 8 of the lowest paths were then tried in DFT. The record gives one that runs downhill from the gas if there is one, and otherwise the lowest, preferring those without side reactions. Each saddle has a negative curvature in DFT, and was followed down on both sides. A lower path, or another reaction altogether, may exist. Any barrier between the gas and the path's start wasn't searched for in DFT.", "zero_point_terms": "They are harmonic, from the vibrations of 13 atoms at and around the reacting bonds, with all the others held. Each is for r²SCAN+rVV10's own states, and needn't suit a method whose value is between others. None is given for a value whose free molecule isn't wholly among those atoms.", "warnings": "The optimiser's points go through the program's interface for dynamics, which can warn of a trajectory's energy whenever the search jumps to an unrelated structure. A real change of electronic state at a given structure shows against its single point, and is then listed as a doubt."}, "known_errors": ["This sort of step missed our check against measurements. Against 10 barriers from the gas to the dissociation of H₂, CH₄ and NH₃ on elemental metals, derived from experiments, r²SCAN+rVV10 was off by 0.34 eV on average (55% of their mean size), and too low in 9. Of 24 differences over 0.3 eV between those cases, r²SCAN+rVV10 had the right sign in 24, and was off by 0.26 eV (35%) on average. Most of the references are for a rigid face, where ours relaxes. That of H₂ on Ru is on the way in from the gas, where ours is a later saddle. No precursor was checked.", "In 97 random steps of this kind, searched with one potential, a second search with twice the tries found a path more than 0.1 eV lower, or one with no barrier, in 16, where barriers averaged 0.9 eV. Three slower ones hadn't ended, and neither search can find a mechanism that wasn't among its routes.", "On our structures, mostly of non-metals, VASP's single points repeated 133 of r²SCAN+rVV10's barriers to 0.008 eV on average (1% of their mean size), and 159 reaction energies to 0.012 eV (1%). A finer k-mesh moved such values by under 0.01 eV on average (under 1%), and by 0.17 eV at most.", "Energies are electronic ones, extrapolated to no smearing, with no zero-point, thermal or entropy terms and no spin–orbit coupling. They hold for this slab and coverage, and the slab's size wasn't varied for this case."], "doubts": ["Some of these results are doubtful; see the notes after them."], "reacting_bonds": {"site_and_mechanism": "with the molecule's Si brought to an O atom bonded to three W, and its N to a W atom bonded to one O and ten W", "bonds_to_break": ["Si73–N80"], "pairs_that_the_search_drew_together": ["Si73–O72", "N80–W60"]}, "outcome": "One saddle was found on the path.", "values": [{"quantity": "barrier", "definition": "The energy of the saddle less that of the adsorbed complex. The path itself starts 0.34 eV above the latter, and no barrier between those two was calculated.", "eV": {"r²SCAN+rVV10": 1.57, "rev-vdW-DF2": 1.6, "RPBE": 2.53}, "agreement": "The slab's 2 methods with dispersion span 0.03 eV, or 2% of r²SCAN+rVV10's value.", "zero_point_term_to_add_eV": {"r²SCAN+rVV10": -0.04}}, {"quantity": "saddle's energy from the gas", "definition": "The energy of the saddle less that of the reactants apart. It's negative where the saddle lies below the gas's level.", "eV": {"r²SCAN+rVV10": 0.42, "rev-vdW-DF2": 0.62, "RPBE": 2.75}, "agreement": "The slab's 2 methods with dispersion agree on the sign, and span 0.20 eV, or 48% of r²SCAN+rVV10's value. RPBE, without dispersion, has the same sign as r²SCAN+rVV10."}, {"quantity": "reverse barrier", "definition": "The energy of the saddle less that of the path's end.", "eV": {"r²SCAN+rVV10": 0.77, "rev-vdW-DF2": 0.72, "RPBE": 0.76}, "agreement": "The slab's 2 methods with dispersion span 0.05 eV, or 6% of r²SCAN+rVV10's value.", "zero_point_term_to_add_eV": {"r²SCAN+rVV10": 0.02}}, {"quantity": "largest rise", "definition": "Each method's own largest rise from one state to a later one, between the reactants and the products, among the states that it calculated. In r²SCAN+rVV10 it's from the adsorbed complex to the saddle.", "eV": {"r²SCAN+rVV10": 1.57, "rev-vdW-DF2": 1.6, "RPBE": 2.75}, "agreement": "The slab's 2 methods with dispersion span 0.03 eV, or 2% of r²SCAN+rVV10's value.", "zero_point_term_to_add_eV": {"r²SCAN+rVV10": -0.04}}, {"quantity": "adsorption energy", "definition": "The energy of the adsorbed complex less that of the reactants apart. It's negative where the gas binds, before it reacts. Only places near the reacting sites were searched.", "eV": {"r²SCAN+rVV10": -1.14, "rev-vdW-DF2": -0.98, "RPBE": 0.22}, "agreement": "The slab's 2 methods with dispersion agree on the sign, and span 0.16 eV, or 14% of r²SCAN+rVV10's value. RPBE, without dispersion, has the opposite sign to r²SCAN+rVV10."}, {"quantity": "reaction energy", "definition": "The energy of the path's end less that of the reactants apart. It's negative where the step releases energy. The product is the minimum in which this path ends, and may not be the lowest.", "eV": {"r²SCAN+rVV10": -0.34, "rev-vdW-DF2": -0.1, "RPBE": 1.99}, "agreement": "The slab's 2 methods with dispersion agree on the sign, and span 0.24 eV, or 71% of r²SCAN+rVV10's value. RPBE, without dispersion, has the opposite sign to r²SCAN+rVV10."}, {"quantity": "reaction energy to the lowest product found", "definition": "The same equation's energy, to the lowest product of a separate search over sites and conformers, which a learned potential proposed and DFT relaxed. No path to that product was calculated. This case's series take this value. Its route or site, before it relaxed: with the molecule's Si brought to a W atom bonded to one O and ten W, and its N to a W atom bonded to two O and ten W. In it Si73 is bonded to H76, H74, H75, W49, W50 and W61; N80 is bonded to C81, C78, W51 and W63.", "eV": {"r²SCAN+rVV10": -1.58, "rev-vdW-DF2": -1.28, "RPBE": 1.03}, "agreement": "The slab's 2 methods with dispersion agree on the sign, and span 0.30 eV, or 19% of r²SCAN+rVV10's value. RPBE, without dispersion, has the opposite sign to r²SCAN+rVV10."}], "rate_constants": {"about": "log₁₀ of rates in s⁻¹ over one saddle at one site, by harmonic transition-state theory. Each takes its method's energies, and r²SCAN+rVV10's quantum vibrations of the atoms that the zero-point terms cover, with those under 50 cm⁻¹ raised to that. The spread is that of the methods with dispersion. It isn't the whole error, since tunnelling, other paths, anharmonic motion and the other atoms' entropy are left out. None is given where a barrier is too low for the theory, or from a molecule that the method binds by under 3kT. They haven't been checked against measurements, and aren't rates of growth or etching.", "tables": [{"of": "From the adsorbed complex over the saddle. The molecule can desorb instead, so this doesn't rank gases by how readily they react.", "rates": [{"celsius": 100, "log10_per_second": {"r²SCAN+rVV10": -7.9, "rev-vdW-DF2": -8.3, "RPBE": null}, "spread_in_decades": 0.4}, {"celsius": 200, "log10_per_second": {"r²SCAN+rVV10": -3.4, "rev-vdW-DF2": -3.8, "RPBE": null}, "spread_in_decades": 0.4}, {"celsius": 300, "log10_per_second": {"r²SCAN+rVV10": -0.6, "rev-vdW-DF2": -0.9, "RPBE": null}, "spread_in_decades": 0.3}, {"celsius": 400, "log10_per_second": {"r²SCAN+rVV10": 1.5, "rev-vdW-DF2": 1.2, "RPBE": null}, "spread_in_decades": 0.3}]}, {"of": "Backwards from the path's end over the saddle.", "rates": [{"celsius": 100, "log10_per_second": {"r²SCAN+rVV10": 1.4, "rev-vdW-DF2": 2.0, "RPBE": 1.5}, "spread_in_decades": 0.6}, {"celsius": 200, "log10_per_second": {"r²SCAN+rVV10": 3.6, "rev-vdW-DF2": 4.1, "RPBE": 3.7}, "spread_in_decades": 0.5}, {"celsius": 300, "log10_per_second": {"r²SCAN+rVV10": 5.0, "rev-vdW-DF2": 5.4, "RPBE": 5.1}, "spread_in_decades": 0.4}, {"celsius": 400, "log10_per_second": {"r²SCAN+rVV10": 6.1, "rev-vdW-DF2": 6.4, "RPBE": 6.1}, "spread_in_decades": 0.3}]}]}, "states": {"about": "All of these are r²SCAN+rVV10's, unless a key names another method. An atom's number is its place in the cell, and a bonded neighbour is any atom within about 1.3 times the sum of the covalent radii, which at a saddle can be a mere contact. Energies count from the surface before the step, with any arriving gas far away. An imaginary wavenumber is from DFT's curvature along a direction that the optimiser's model gave, so its size is a lower limit. Stiff vibrations are the harmonic ones above 1300 cm⁻¹, of the atoms around the reacting bonds alone. Where a molecule has no bound empty level, its LUMO is a state of its box. A d band's centre is taken from 10 eV below the Fermi level to 5 eV above. The dipole is the whole cell's, and is positive where its positive end is on top.", "in_order": [{"state": "the surface before the step", "is": "a minimum", "bonded_neighbours_Å": {"W60": "O72 2.04, 10 W at 2.63 to 3.20", "O72": "W60 2.04, W64 2.05, W61 2.07"}, "bader_charges_e": {"W60": 0.38, "O72": -1.14}, "work_function_eV": 5.13, "d_band_centres_from_the_fermi_level_eV": {"W60": -0.55}, "dipole_e_Å": 0.0}, {"state": "the arriving gas", "is": "a molecule of SiC₆H₁₇N", "lengths_Å": {"Si73–N80": 1.72}, "stiff_vibrations_per_cm": [1375, 1408, 2146, 2210, 2216, 3000, 3030], "bonded_neighbours_Å": {"Si73": "H75 1.48, H76 1.48, H74 1.49, N80 1.72", "N80": "C78 1.47, C81 1.47, Si73 1.72"}, "bader_charges_e": {"Si73": 2.9, "N80": -1.54}, "homo_lumo_gap_eV": {"r²SCAN+rVV10": 4.97}}, {"state": "the adsorbed complex", "is": "a minimum off the path, the lowest that was found with the gas whole, which may lie at another site", "energy_eV": -1.14, "lengths_Å": {"Si73–N80": 1.7, "H76–W52": 1.89, "Si73–W52": 3.16}, "stiff_vibrations_per_cm": [1379, 1425, 1662, 2229, 2295, 2986, 3028], "bonded_neighbours_Å": {"W52": "H76 1.89, O68 2.12, 10 W at 2.63 to 3.23, Si73 3.16", "Si73": "H75 1.47, H74 1.48, H76 1.62, N80 1.70, W52 3.16", "H76": "Si73 1.62, W52 1.89", "N80": "C81 1.47, C78 1.48, Si73 1.70"}, "bader_charges_e": {"W52": 0.46, "Si73": 2.83, "H76": -0.67, "N80": -1.55, "sum over the atoms from the gas": 0.1}, "work_function_eV": 4.12, "dipole_e_Å": 0.62, "other_bonds_since_the_reactants": "W52–Si73 and W52–H76 formed"}, {"state": "the path's start", "is": "a minimum", "energy_eV": -0.8, "lengths_Å": {"Si73–N80": 1.73, "Si73–O72": 4.35, "N80–W60": 4.79}}, {"state": "the saddle", "is": "a saddle", "energy_eV": 0.42, "lengths_Å": {"Si73–N80": 2.35, "Si73–O72": 1.75, "N80–W60": 2.32}, "imaginary_wavenumber_per_cm": 93, "stiff_vibrations_per_cm": [1308, 1364, 2018, 2283, 2322, 2637, 3012], "bonded_neighbours_Å": {"W60": "O72 2.17, N80 2.32, 10 W at 2.61 to 3.40", "O72": "Si73 1.75, W61 2.10, W64 2.11, W60 2.17", "Si73": "H76 1.47, H74 1.47, H75 1.52, O72 1.75, N80 2.35", "N80": "C81 1.51, C78 1.52, W60 2.32, Si73 2.35"}, "bader_charges_e": {"W60": 0.61, "O72": -1.43, "Si73": 2.88, "N80": -1.14, "sum over the atoms from the gas": 0.29}, "work_function_eV": 4.3, "dipole_e_Å": 0.51}, {"state": "the path's end", "is": "a minimum", "energy_eV": -0.34, "lengths_Å": {"Si73–N80": 4.41, "Si73–O72": 1.64, "N80–W60": 2.12}, "stiff_vibrations_per_cm": [1302, 1370, 2083, 2212, 2224, 2663, 3004], "bonded_neighbours_Å": {"W60": "N80 2.12, 10 W at 2.53 to 3.36", "O72": "Si73 1.64, W64 2.14, W61 2.18", "Si73": "H74 1.48, H76 1.48, H75 1.51, O72 1.64", "N80": "C81 1.49, C78 1.50, W60 2.12"}, "bader_charges_e": {"W60": 0.48, "O72": -1.49, "Si73": 2.92, "N80": -1.09, "sum over the atoms from the gas": 0.47}, "work_function_eV": 3.9, "dipole_e_Å": 0.75, "other_bonds_since_the_reactants": "W49–H75 and W57–H95 formed, and W60–O72 parted"}]}, "structures": {"about": "Positions in Å of the reacting groups and the atoms that hold them, with the vacuum along +z. The slab is periodic in its plane, so two bonded atoms may be printed a cell apart. The minima and saddles are r²SCAN+rVV10's.", "the path's start": "W49 3.55 5.25 12.66; W57 -1.92 5.25 12.66; W60 -1.01 2.66 12.66; W61 0.93 5.14 12.72; W64 1.84 2.55 12.72; O72 0.43 3.49 13.86; Si73 0.20 1.65 17.80; H74 1.09 0.90 18.70; H75 -0.63 2.57 18.63; H76 1.05 2.48 16.90; C77 -1.40 -1.81 16.57; C78 -0.49 -0.62 16.29; C79 0.95 -1.00 16.61; N80 -0.90 0.59 16.97; C81 -2.27 1.04 16.65; C82 -3.25 0.77 17.78; C83 -2.33 2.51 16.23; H84 -1.08 -2.67 15.97; H85 -1.34 -2.08 17.63; H86 -2.44 -1.61 16.32; H87 -0.55 -0.43 15.18; H88 1.06 -1.22 17.67; H89 1.65 -0.21 16.33; H90 1.23 -1.89 16.04; H91 -2.58 0.45 15.78; H92 -2.98 1.36 18.66; H93 -3.25 -0.28 18.07; H94 -4.26 1.05 17.48; H95 -1.58 2.73 15.46; H96 -3.32 2.74 15.83; H97 -2.15 3.18 17.07", "the saddle": "W49 3.56 5.25 12.65; W57 -1.93 5.22 12.66; W60 -1.07 2.55 13.01; W61 0.94 5.19 12.66; W64 1.83 2.57 12.68; O72 0.56 3.61 13.99; Si73 0.84 3.54 15.72; H74 0.06 4.05 16.86; H75 1.84 4.67 15.60; H76 1.68 2.39 16.04; C77 -2.33 0.18 16.24; C78 -1.04 0.82 15.73; C79 0.11 0.44 16.66; N80 -1.10 2.28 15.31; C81 -2.21 2.98 16.07; C82 -2.09 2.93 17.61; C83 -2.40 4.44 15.72; H84 -2.21 -0.91 16.18; H85 -2.52 0.42 17.29; H86 -3.21 0.43 15.67; H87 -0.83 0.25 14.79; H88 0.15 1.07 17.55; H89 1.07 0.49 16.16; H90 -0.05 -0.60 16.99; H91 -3.14 2.47 15.80; H92 -1.58 3.80 18.00; H93 -1.57 2.05 17.98; H94 -3.10 2.92 18.03; H95 -2.73 4.57 14.67; H96 -3.21 4.85 16.32; H97 -1.51 5.06 15.88", "the path's end": "W49 3.55 5.25 12.69; W57 -1.88 5.18 12.71; W60 -1.12 2.59 12.88; W61 0.91 5.14 12.68; W64 1.84 2.59 12.75; O72 1.16 3.80 14.38; Si73 2.24 4.31 15.50; H74 1.64 5.38 16.33; H75 3.45 4.89 14.81; H76 2.71 3.18 16.34; C77 -2.86 0.62 16.42; C78 -1.68 0.97 15.52; C79 -0.36 0.55 16.21; N80 -1.66 2.34 14.91; C81 -2.08 3.30 15.96; C82 -1.15 3.31 17.18; C83 -2.20 4.74 15.54; H84 -2.87 -0.47 16.52; H85 -2.76 1.04 17.42; H86 -3.82 0.92 15.99; H87 -1.74 0.29 14.64; H88 -0.49 0.52 17.30; H89 0.46 1.22 15.97; H90 -0.07 -0.45 15.89; H91 -3.07 2.98 16.30; H92 -0.12 3.50 16.87; H93 -1.16 2.39 17.75; H94 -1.44 4.12 17.85; H95 -2.82 4.86 14.62; H96 -2.78 5.30 16.28; H97 -1.24 5.23 15.43"}, "notes_on_the_results": {"doubts": ["One of the potential's lowest adsorbed complexes reacted as DFT relaxed it, by this step or another, so there may be a way with no barrier, or a deeper well before the saddle."]}, "run_times": ["search for the step's paths with the learned potential PET-MAD and D3(BJ) (97 atoms): 2,992 s on 16 vCPUs (Intel Xeon).", "first guesses at the step's saddles with the learned potential PET-MAD and D3(BJ) (97 atoms): 375 s on 16 vCPUs (AMD EPYC).", "searches for saddles and their ends with a learned potential, and not DFT, 3 runs (97 atoms): 10 to 374 s each on one shared H100.", "turning groups about their bonds, with no energies: 4 s on 4 vCPUs (AMD EPYC).", "relaxations with a learned potential, and not DFT, 2 runs (97 atoms): 13 to 68 s each on one shared H100.", "checks of the proposed structures with the learned potential PET-MAD and D3(BJ), 2 runs (97 atoms): 20 to 105 s each on 8 vCPUs (Intel Xeon).", "r²SCAN+rVV10 relaxation in our DFT code, with the learned potential PET-MAD choosing the steps, 7 runs (72 to 97 atoms): 182 to 668 s each on 16 vCPUs (AMD EPYC, Intel Xeon).", "r²SCAN+rVV10 single point in our DFT code, with a search for lower electronic states, 10 runs (72 to 97 atoms): 711 to 2,367 s each on 16 vCPUs (AMD EPYC, Intel Xeon 6975P-C, Intel Xeon Platinum 8175M).", "r²SCAN+rVV10 relaxation of a molecule in our DFT code, with the learned potential PET-MAD choosing the steps (25 atoms): 45 s on 8 vCPUs (AMD EPYC).", "r²SCAN+rVV10 single point of a molecule in our DFT code, with a search for lower electronic states (25 atoms): 52 s on 8 vCPUs (AMD EPYC).", "r²SCAN+rVV10 search for saddles and their ends in our DFT code, with the learned potential PET-MAD choosing the steps (97 atoms): 5,716 s on 16 vCPUs (AMD EPYC).", "search for the lowest product with the learned potential PET-MAD and D3(BJ) (97 atoms): 435 s on 16 vCPUs (AMD EPYC).", "rev-vdW-DF2 single point in our DFT code, with a search for lower electronic states, 2 runs (72 to 97 atoms): 751 to 997 s each on 16 vCPUs (AMD EPYC 9755, Intel Xeon).", "RPBE single point in our DFT code, with a search for lower electronic states, 2 runs (72 to 97 atoms): 451 to 688 s each on 16 vCPUs (AMD EPYC 9755, Intel Xeon).", "rev-vdW-DF2 single point of a molecule in our DFT code, with a search for lower electronic states (25 atoms): 30 s on 8 vCPUs (AMD EPYC).", "RPBE single point of a molecule in our DFT code, with a search for lower electronic states (25 atoms): 18 s on 8 vCPUs (AMD EPYC).", "rev-vdW-DF2 single points on 3 structures in our DFT code, with a search for lower electronic states (97 atoms): 2,303 s on 16 vCPUs (AMD EPYC 9755).", "RPBE single points on 3 structures in our DFT code, with a search for lower electronic states (97 atoms): 1,518 s on 16 vCPUs (Intel Xeon).", "r²SCAN+rVV10 force constants by finite differences in our DFT code, 4 runs (72 to 97 atoms): 1,111 to 5,034 s each on 16 vCPUs (AMD EPYC, AMD EPYC 9755, Intel Xeon, Intel Xeon 6975P-C).", "r²SCAN+rVV10 force constants by finite differences in our DFT code (25 atoms): 403 s on 8 vCPUs (AMD EPYC)."]}